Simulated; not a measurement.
{"formula": "Cu2CdI3Br", "space_group": "Cm", "property": "spin–orbit splittings at the band edges", "method": {"name": "r²SCAN with spin–orbit coupling", "program": "dft", "known_error": "In our tests on 11 semiconductors with no atom heavier than tellurium, r²SCAN's split-off energies were typically 5% under the measured ones (in Carrier and Wei, arXiv:cond-mat/0403409), while its gaps are usually too narrow, and its spin splittings have had only one test against measurement (Sakano et al., arXiv:1205.3005)."}, "notes": ["The bands, and so the gap, were made self-consistent with spin–orbit coupling, with no atom moved.", "The remaining notes are on the crystal's structure and ground state.", "r²SCAN binds monovalent Cu in halides too weakly against divalent Cu and the metal, by 0.3 to 0.5 eV for each Cu atom in our tests against measurement. So it makes the real CuCl, CuBr and CuI unstable, and halides with less Cu too stable.", "r²SCAN+rVV10 puts Cu's and Ag's filled d levels too high, so such a compound's gap is typically 1 to 2 eV too narrow, and can close.", "With spin–orbit coupling a gap in r²SCAN+rVV10 is usually too narrow, so it needn't be nearer the real one than the gap without."], "values": {"r²SCAN_gap_without_the_coupling_eV": 1.46, "r²SCAN_gap_with_the_coupling_eV": 1.36, "valence_top_at": "Γ", "conduction_bottom_at": "Γ", "valence_split_off_energy_eV": 0.29, "valence_spin_splitting_meV": 4, "valence_spin_splitting_coefficient_α_eV_Å": 0.13, "conduction_spin_splitting_meV": 0, "conduction_spin_splitting_coefficient_α_eV_Å": 0.14}, "structure": {"cell": {"a": 8.473, "b": 8.412, "c": 6.073, "beta": 91.36}, "sites": [["Cu", "4b", 0, 0.2479, 0], ["Cd", "2a", 0.2438, 0, 0.4868], ["I", "2a", 0.5198, 0, 0.2447], ["I", "4b", 0.2461, 0.2688, 0.756], ["Br", "2a", 0.991, 0, 0.2237]], "relaxed_in": "r²SCAN+rVV10", "starting_structure": "a calculated one from the Open Quantum Materials Database"}, "ground_state": {"method": "r²SCAN+rVV10", "program": "dft", "energy_above_hull_meV_per_atom": 57, "magnetic_order": "none"}, "notes_on_the_results": {"notes": ["Without the coupling, the valence edge at Γ has three levels within 56 meV. With it, the second pair of levels there lies 38 meV lower than the first, and the third 310 meV lower. That fits one threefold level which the crystal field has split, with a split-off energy of 288 meV, though the levels' orbitals weren't examined.", "Without the coupling, the conduction edge isn't a threefold level that lies clear of the other bands, so it gets no split-off energy.", "Spins at the valence edge: the band's two branches lie 4.4 meV apart. The edge lies 0.018 Å⁻¹ from Γ, where time reversal makes them meet, and under 1 meV higher than the band there. Near Γ they part by 2αk, with a linear coefficient α of 0.13 eV Å roughly across [3 0 −1] and next to nothing along it. The spins mix Rashba's pattern with Dresselhaus's. Their component along any one axis makes up at most 58% of their squared length, with each direction of k weighted by its splitting squared. But the spin–orbit field that splits the branches keeps less to one axis than the spins do, since they follow it more fully along some axes than along others. The field's share, which is the largest α² over the sum of α² along α's three principal axes, is 50%, and counts as the overall share. Rashba's pattern makes up 83% of the spins' squared length, with the same weights.", "Spins at the conduction edge: the band's two branches lie within 1 meV of each other. Near Γ they part by 2αk, with a linear coefficient α of 0.14 eV Å roughly along [1 0 −2], 0.11 along [0 1 0], and next to nothing at right angles to both. The spins mix Rashba's pattern with Dresselhaus's. Their component along any one axis makes up at most 62% of their squared length, with each direction of k weighted by its splitting squared. Rashba's pattern makes up 84% of the spins' squared length, with the same weights."]}, "run_times": {"this_property": ["r²SCAN single point, 2 runs (7 atoms): 14 s (45 k-points) and 26 s (192 k-points) on 4 vCPUs (Intel Xeon).", "r²SCAN single point with band energies, 2 runs (7 atoms, 45 k-points): 15 s (bands at 13 k-points) and 40 s (bands at 100 k-points) on 4 vCPUs (Intel Xeon).", "r²SCAN+SOC single point with band energies (7 atoms, 45 k-points, with a search for the band edges over many further k-points): 68 s on 16 vCPUs (Intel Xeon).", "Together these used 24 vCPU-minutes."]}}